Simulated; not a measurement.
{"material": "amorphous Ta₅₇La₄₃ oxide", "nominal_atomic_percent": {"La": 14.01, "O": 67.43, "Ta": 18.57}, "how_its_cells_were_made": "The learned potential PET-MAD-S 1.6 cooled 6 melts of about 98 atoms (starting temperature 4300 to 4500 K) at 95 to 99 K/ps, with its pressure corrected to DFT's, to 45% of their starting temperature, and then to 300 K in a few ps. VASP, in r²SCAN+rVV10 without spin, then relaxed each glass's atoms and volume at 0 K. Springs kept the hot anions from pairing. So fast a quench leaves more disorder than a real glass has, and the composition may really crystallise or unmix.", "cell": "Number 5 of 6. One cell's values scatter about the glass's.", "atoms_in_the_cell": {"La": 14, "O": 66, "Ta": 18}, "structure": {"method": "A learned potential's quench, last relaxed in r²SCAN+rVV10 by our DFT code.", "cubic_cell_side_angstrom": 11.259, "positions_angstrom": {"La": [[10.91, 0.05, 1.22], [10.66, 7.66, 8.45], [4.92, 8.25, 8.61], [0.87, 2.81, 9.72], [4.94, 7.06, 4.88], [10.86, 4.59, 4.14], [11.21, 7.59, 1.29], [4.9, 4.3, 8.32], [5.22, 8.84, 1.48], [6.52, 3.16, 5.17], [7.66, 9.6, 5.51], [2.7, 2.18, 1.72], [5.94, 3.92, 0.89], [8.14, 2.35, 9.46]], "O": [[9.0, 3.08, 4.76], [0.38, 9.82, 7.51], [4.07, 9.04, 3.71], [3.05, 0.52, 3.3], [7.33, 1.62, 7.23], [10.02, 3.43, 10.67], [9.62, 8.36, 5.8], [9.51, 9.18, 0.2], [5.0, 6.31, 2.31], [9.19, 0.09, 5.23], [2.19, 6.89, 1.37], [5.63, 10.91, 2.79], [6.75, 7.46, 6.5], [2.77, 9.52, 8.64], [3.73, 10.86, 11.04], [3.82, 8.31, 10.84], [3.62, 4.32, 0.88], [10.83, 5.05, 1.7], [4.8, 2.2, 6.67], [0.9, 8.08, 10.21], [9.33, 9.85, 8.69], [9.25, 7.03, 2.96], [7.1, 7.03, 0.89], [1.32, 9.34, 5.07], [4.1, 0.76, 8.44], [5.69, 2.9, 9.95], [0.53, 5.28, 8.69], [9.72, 5.65, 6.03], [2.42, 2.35, 5.33], [3.1, 5.97, 4.11], [7.68, 4.7, 10.62], [3.78, 8.36, 6.49], [8.72, 0.17, 2.35], [5.86, 6.2, 9.56], [7.13, 8.53, 9.86], [0.82, 1.9, 0.56], [10.84, 1.71, 3.18], [3.16, 11.02, 6.08], [2.0, 4.12, 3.03], [0.39, 6.86, 3.85], [8.49, 6.56, 8.45], [6.94, 10.43, 0.57], [6.26, 9.96, 7.41], [1.47, 9.66, 1.05], [7.2, 1.83, 3.37], [2.6, 3.44, 7.87], [4.54, 3.43, 3.55], [4.49, 4.76, 5.9], [1.47, 4.75, 5.76], [7.18, 5.63, 4.57], [7.13, 4.47, 7.18], [0.68, 10.91, 10.11], [7.63, 2.16, 0.66], [10.26, 1.67, 8.43], [5.76, 0.14, 5.39], [6.39, 0.41, 9.45], [1.29, 7.38, 7.02], [3.45, 6.12, 8.22], [8.03, 4.71, 2.01], [6.75, 8.16, 3.51], [9.56, 6.42, 10.95], [9.28, 0.42, 10.5], [3.14, 2.24, 10.43], [5.16, 1.57, 1.0], [10.66, 9.36, 2.97], [1.34, 0.98, 7.88]], "Ta": [[11.03, 8.45, 4.51], [4.27, 10.82, 4.21], [1.82, 5.59, 7.44], [10.85, 11.16, 8.64], [8.01, 6.0, 6.6], [5.85, 0.55, 7.45], [4.62, 1.14, 10.37], [3.16, 4.05, 4.71], [2.84, 1.68, 7.04], [7.55, 6.55, 2.83], [7.53, 6.64, 10.23], [3.18, 5.64, 2.17], [9.19, 1.39, 3.93], [2.24, 9.4, 6.77], [2.25, 9.38, 10.63], [9.41, 4.72, 0.56], [6.96, 0.77, 1.76], [8.3, 10.05, 10.44]]}}, "density": {"method": "The volume that VASP's r²SCAN+rVV10 gave after the learned potential's quench.", "known_error": "It was 4% from the measured density (root mean square) in 45 oxide glasses and dense films.", "g_per_cm3": 7.28}, "thermal_conductivity": {"method": "Calculated by the harmonic theory of Allen and Feldman, in r²SCAN+rVV10 without spin, by our plane-wave PAW DFT code. That relaxed the cell's atoms again at its volume, to 0.003 eV/Å, and found its force constants by perturbation theory, at 500 eV and Γ. They were interpolated to 4×4×4 wavevectors, with the long-ranged forces of the Born charges. A mode's diffusivity sums its couplings to the others by the heat flux, and we gave that sum's delta function a Gaussian's standard deviation of 0.99 meV, which is four spacings of the lower half of the modes. The modes have Bose–Einstein statistics, and the structure is frozen at every temperature. Anharmonicity, the long free paths of sound waves, any electrons' heat and a film's interfaces are left out.", "known_error": "It usually reads low, and it failed its check on films. For about 55 bulk oxide glasses at room temperature, it gave a median 0.8 of the measured value, and 0.65 to 1.1 for eight in ten. About a quarter of those were measured as diffusivities, which we multiplied by our own heat capacities. For 19 oxide and nitride films the median was 0.8 too, but that range was 0.5 to 1.6, and it predicted the changes between one laboratory's films no better than assuming none. In–Zn and In–Ga–Zn oxides read 0.45 to 0.75, and no oxide of Hf or Zr could be checked. Other temperatures are nearly unchecked, and the cold values can be much lower still, as Si₃N₄'s was at 100 K.", "at_300_k_w_per_m_k": 0.663, "along_x_y_and_z_at_300_k_w_per_m_k": [0.675, 0.63, 0.684], "by_temperature_w_per_m_k": {"100 K": 0.364, "150 K": 0.478, "200 K": 0.561, "250 K": 0.62, "300 K": 0.663, "400 K": 0.717, "500 K": 0.748, "600 K": 0.766}}, "dielectric_response": {"method": "Perturbation theory in r²SCAN+rVV10 by our DFT code, on a shifted 2×2×2 mesh, with the ions' part from the harmonic modes at Γ. One soft mode can dominate that part in a cell.", "known_error": "These weren't themselves checked against measurements. In 356 oxide cells both constants were a median 2% above those of a method in VASP, whose static constant erred by about 25% against measured oxides. That one was 1.6 to 1.8 times too high for five of nine films with much La or Zr, and only 0.4 to 0.6 of the four highest measured constants, those of Nb₂O₅, SrTa₂O₆, LaLuO₃ and a bismuth borate.", "electronic_dielectric_constant": 4.16, "static_dielectric_constant": 23.9, "mean_born_charges_e": {"La": 4.32, "O": -2.41, "Ta": 5.47}}, "run_times": ["r²SCAN+rVV10 relaxation, perturbation theory with a field and Allen–Feldman sums in our DFT code (98 atoms): 444 s on 16 vCPUs (AMD EPYC)."]}